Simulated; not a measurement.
{"material": "amorphous Sb₁₀Te₉₀", "family": "selector and phase-change alloys", "design": {"base": "Te", "second": "Sb", "second_percent": 10, "third": null, "third_percent": 0, "fourth": null, "fourth_percent": 0}, "nominal_atomic_percent": {"Sb": 10.0, "Te": 90.0}, "method": "One cell of this glass. A learned potential (a NEP) made a melt of about 100 atoms at 1400 K. The DFT code then cooled it on r²SCAN+rVV10's own forces, from 1200 to 300 K at 14 K/ps under 0.3 GPa, at Γ, with large-core PAW datasets, a cutoff of 300 eV, a smearing of 0.15 eV, steps of 12 fs and a loose convergence of the electrons. It then relaxed the atoms and the volume at 0 K, with its usual datasets. One cell's values scatter about the glass's. The load was chosen to bring six trial glasses near their measured densities when a learned potential cooled them. So fast a quench leaves more disorder than a real glass has, and the composition may really crystallise or unmix. The DFT code calculated the cells in r²SCAN+rVV10 at Γ, without spin. A cell counts as relaxed if no force is over 0.15 eV/Å. A learned potential proposes how the ions follow a strain or a field, and directions in which it slides are pinned. That can leave one cell's modulus a fifth too high. The moduli are Voigt's averages, an upper bound. Neighbours are counted within 0.4 Å of the sum of their covalent radii but not across four-membered rings, and their means are over the atoms. The mean bond length averages each kind of bond's median. The formation energy is from the elements' crystals, in the same build and at the same cutoff but on their own k-meshes, with no correction. The electrons' responses are plain r²SCAN's. ε∞ and the Born charges are by perturbation theory, on a shifted 2×2×2 mesh. The spectrum is the DFT code's, of independent electrons on a 2×2×2 mesh, with the empty bands raised by HSE06's shift. Tauc's line is fitted where α is 100,000 to 400,000 per cm. The index is at 1550 nm, from that spectrum alone. The index leaves out the defects' absorption, below the Tauc gap or under 0.25 eV in r²SCAN. From that cut up to the foot of the range of Tauc's fit, or to 0.2 eV above the cut if that is higher, ε₂ is capped by a curve of Tauc's form, (1 − cut/E)², which is scaled to meet the spectrum there, so that ε₂ falls to zero with no step. That shape is a choice. The cut, and the share of ε₂ that the cap keeps, are the whole glass's. A nearly gapless cell's index can be a fifth from the others'. In plain r²SCAN this cell's gap is 0.73 eV at Γ, but 0.53 eV on the spectrum's mesh, so a gap at Γ overstates its band gap.", "check_against_measurements": "None of these values has been checked against measurements.", "atoms_in_the_cell": {"Sb": 10, "Te": 90}, "density_g_per_cm3": 5.672, "youngs_modulus_gpa": null, "mean_coordination": 2.32, "mean_bond_length_angstrom": 2.833, "formation_energy_ev_per_atom": 0.086, "static_dielectric_constant": 36.666, "refractive_index": 4.439, "tauc_gap_ev": 0.897, "bulk_modulus_gpa": null, "shear_modulus_gpa": null, "electronic_dielectric_constant": 17.268, "hse06_gap_between_levels_at_gamma_ev": 1.045, "failures": [], "structure_relaxed_by_dft": {"cubic_cell_side_angstrom": 15.493, "positions_angstrom": {"Sb": [[6.968, 4.146, 2.046], [9.852, 9.751, 10.362], [2.891, 3.747, 3.463], [0.693, 7.482, 2.209], [3.123, 1.186, 11.106], [1.247, 3.91, 7.525], [11.011, 7.124, 7.644], [9.4, 8.868, 15.194], [13.535, 2.165, 8.297], [11.248, 15.181, 1.607]], "Te": [[10.846, 0.618, 13.922], [13.113, 5.668, 6.434], [9.646, 1.02, 9.609], [7.708, 7.623, 6.105], [5.114, 5.319, 4.613], [4.488, 0.983, 13.636], [6.725, 1.528, 11.879], [5.508, 0.827, 4.765], [2.206, 10.264, 3.942], [6.7, 3.795, 6.29], [0.679, 1.232, 8.905], [7.861, 13.926, 0.052], [11.253, 13.306, 3.756], [14.76, 0.765, 2.335], [10.364, 12.032, 8.768], [3.589, 7.475, 6.522], [10.13, 2.945, 7.667], [8.185, 2.619, 15.473], [7.465, 5.045, 14.009], [8.706, 3.325, 4.048], [4.088, 3.731, 15.081], [12.255, 8.265, 9.946], [14.222, 12.425, 2.0], [7.246, 0.049, 8.574], [5.504, 12.373, 6.933], [14.862, 4.933, 2.432], [5.271, 8.023, 15.068], [1.405, 7.088, 14.921], [5.741, 13.692, 3.81], [12.002, 4.117, 12.117], [5.187, 9.115, 9.627], [15.095, 8.764, 6.94], [11.038, 10.612, 6.526], [6.357, 11.618, 9.482], [10.579, 11.356, 12.548], [8.456, 10.24, 5.538], [7.667, 7.823, 1.621], [15.454, 4.553, 12.1], [10.811, 5.204, 2.119], [13.57, 8.469, 2.691], [12.22, 2.944, 14.678], [12.879, 14.208, 13.83], [13.969, 10.816, 8.555], [14.346, 10.63, 4.224], [7.479, 9.36, 13.124], [10.125, 7.643, 3.154], [14.489, 10.781, 13.646], [2.75, 4.726, 12.087], [4.613, 13.785, 1.281], [0.515, 10.923, 0.438], [4.695, 10.707, 0.745], [11.152, 11.613, 1.508], [9.849, 5.195, 9.351], [9.728, 6.52, 13.436], [14.405, 5.116, 8.902], [2.481, 1.648, 5.268], [12.309, 2.069, 2.711], [3.71, 13.915, 10.508], [0.842, 12.121, 12.017], [1.328, 6.244, 5.521], [8.504, 0.305, 2.106], [15.23, 2.754, 5.421], [14.957, 7.28, 12.798], [14.968, 13.951, 5.784], [4.84, 2.113, 2.067], [8.299, 11.563, 1.37], [1.871, 14.051, 2.197], [4.834, 3.651, 8.722], [10.652, 0.293, 5.82], [3.728, 14.47, 7.748], [0.569, 0.732, 12.172], [12.287, 13.24, 11.317], [1.578, 0.132, 14.763], [8.387, 14.218, 6.363], [3.21, 5.927, 9.546], [13.044, 5.835, 0.5], [12.674, 14.803, 7.515], [1.105, 8.299, 10.402], [3.813, 6.216, 1.229], [6.938, 12.098, 12.849], [0.856, 2.472, 0.76], [12.55, 1.648, 10.938], [0.192, 12.982, 8.267], [6.419, 4.122, 11.127], [2.707, 10.086, 11.959], [2.143, 9.555, 7.862], [4.903, 9.808, 3.451], [4.287, 12.39, 13.521], [2.224, 13.002, 4.739], [7.274, 7.394, 8.822]]}}, "notes_on_the_results": {"why_null": "Values of youngs_modulus_gpa, bulk_modulus_gpa and shear_modulus_gpa that aren't known to be sound are left out."}, "run_times": ["melt and quench on a learned NEP in LAMMPS, and an anneal on PET-MAD-S 1.6, of which only 4 hot melts are used here, 6 runs (100 atoms): 947 to 1,187 s each on 4 vCPUs (AMD EPYC).", "r²SCAN+rVV10 dynamics in the DFT code, for one of a quench's four stages, 16 runs (100 atoms): 2,292 to 7,363 s each on 16 vCPUs (AMD EPYC, Intel Xeon).", "r²SCAN+rVV10 relaxation, 4 runs (100 atoms): 169 to 546 s each on 8 vCPUs (Intel Xeon).", "r²SCAN+rVV10 elastic constants in the DFT code, with the ions' moves proposed by the learned potential PET-MAD-S 1.6, 4 runs (100 atoms): 222 to 330 s each on 16 vCPUs (AMD EPYC, Intel Xeon).", "r²SCAN optical spectrum and HSE06 levels in the DFT code, 4 runs (100 atoms): 142 to 359 s each on 16 vCPUs (AMD EPYC, Intel Xeon).", "r²SCAN response to a field in the DFT code, 3 runs (100 atoms): 545 to 1,507 s each on 16 vCPUs (AMD EPYC, Intel Xeon).", "r²SCAN+rVV10 force constants in the DFT code, along moves proposed by the learned potential PET-MAD-S 1.6, 3 runs (100 atoms): 153 to 540 s each on 16 vCPUs (AMD EPYC, Intel Xeon)."]}